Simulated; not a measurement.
{"formula": "Ba3Nb2MoO9", "space_group": "P-3m1", "property": "phonon spectrum", "method": {"name": "harmonic phonons by finite displacements in r²SCAN+U", "program": "The DFT code for the forces and phonopy 4.13 for the interpolation, with our own scripts for the force constants and sums", "known_error": "In our tests on crystals that r²SCAN makes magnetic metals, the highest optical frequency at Γ, without any longitudinal shift, was typically 4% from the measured one and at worst 19% (12 crystals), but it gave a stable ferromagnet (hcp Co) a large imaginary mode in two programs."}, "notes": ["The force constants are from frozen waves at 4 distinct wavevectors, on a superlattice that is at least 11 Å across.", "The electrons are smeared by 0.15 eV, which weakens any anomaly that comes from the Fermi surface.", "The sums over the modes are given whether or not the crystal survives to each temperature, and leave out anharmonicity, thermal expansion, the electrons' part and the spins' part.", "The k-points can move a metal's low modes far: in our tests a denser mesh raised one by half in one metal, and made a large imaginary one real in another.", "An instability that the Fermi surface causes between the calculated wavevectors could be missed, as could a weak one to a uniform strain.", "The Debye temperature is that of a Debye spectrum with the same mean frequency, and can lie far from the usual one, which rests on the sound waves.", "The dispersion's lines are in the reciprocal axes of the conventional cell, and run from Γ up to the wave that doubles the primitive cell. A point with * is interpolated, which is least sure for the lowest branches, and can make a real mode imaginary.", "The remaining notes are on the crystal's structure and ground state.", "r²SCAN+U can choose the wrong magnetic order, or give one to a crystal that really has none."], "caution": "Some of these results are doubtful; see the notes after them.", "structure": {"cell": {"a": 5.81, "c": 7.125}, "sites": [["Ba", "1a", 0, 0, 0], ["Ba", "2d", "1/3", "2/3", 0.3366], ["Nb", "2d", "1/3", "2/3", 0.8311], ["Mo", "1b", 0, 0, 0.5], ["O", "3e", 0.5, 0, 0], ["O", "6i", 0.1707, 0.8293, 0.6736]], "relaxed_in": "r²SCAN+U (U = 2.7 eV on Mo)", "starting_structure": "a calculated one from the Alexandria database"}, "values": {"has_imaginary_modes": false, "highest_frequency_cm-1": 748, "optical_frequencies_at_gamma_cm-1": [101, 103, 103, 103, 107, 107, 132, 133, 133, 179, 179, 179, 179, 187, 192, 264, 264, 279, 279, 299, 299, 300, 300, 303, 323, 323, 338, 358, 358, 399, 399, 410, 425, 507, 507, 515, 567, 567, 602, 602, 651, 735], "frequencies_at_zone_boundary_cm-1": {"A": [74, 74, 76, 76, 100, 106, 115, 115, 115, 136, 136, 136, 159, 159, 164, 164, 167, 177, 259, 278, 292, 292, 294, 294, 300, 316, 316, 323, 323, 350, 350, 378, 385, 397, 397, 421, 511, 511, 545, 545, 552, 556, 614, 614, 748], "M": [86, 86, 88, 91, 94, 98, 99, 101, 112, 151, 166, 166, 173, 182, 182, 204, 207, 240, 243, 246, 249, 270, 291, 301, 301, 306, 326, 347, 349, 352, 365, 376, 383, 400, 419, 431, 486, 498, 522, 543, 550, 556, 601, 618, 716], "L": [90, 91, 94, 95, 97, 97, 99, 106, 128, 139, 140, 180, 182, 183, 183, 219, 223, 225, 227, 233, 259, 271, 297, 301, 312, 314, 317, 325, 331, 342, 369, 373, 374, 413, 430, 460, 491, 500, 501, 541, 557, 593, 603, 609, 701]}, "dispersion_cm-1": {"(ζ, 0, 0)": {"ζ = 0": [0, 0, 0, 101, 103, 103, 103, 107, 107, 132, 133, 133, 179, 179, 179, 179, 187, 192, 264, 264, 279, 279, 299, 299, 301, 301, 303, 323, 323, 338, 358, 358, 399, 399, 410, 425, 507, 507, 515, 567, 567, 602, 602, 651, 735], "ζ = 1/4*": [56, 57, 90, 94, 96, 101, 105, 105, 106, 140, 140, 156, 160, 192, 192, 199, 200, 220, 229, 237, 282, 282, 286, 294, 305, 311, 313, 328, 337, 353, 362, 364, 390, 394, 423, 429, 503, 503, 514, 549, 558, 575, 602, 642, 725], "ζ = 1/2": [86, 86, 88, 91, 94, 98, 99, 101, 112, 151, 166, 166, 173, 182, 182, 204, 207, 240, 243, 246, 249, 270, 291, 301, 301, 306, 326, 347, 349, 352, 365, 376, 383, 400, 419, 431, 486, 498, 522, 543, 550, 556, 601, 618, 716]}, "(ζ, ζ, 0)": {"ζ = 0": [0, 0, 0, 101, 103, 103, 103, 107, 107, 132, 133, 133, 179, 179, 179, 179, 187, 192, 264, 264, 279, 279, 299, 299, 301, 301, 303, 323, 323, 338, 358, 358, 399, 399, 410, 425, 507, 507, 515, 567, 567, 602, 602, 651, 735], "ζ = 1/3*": [84, 90, 90, 90, 91, 91, 103, 109, 109, 156, 160, 160, 181, 186, 186, 216, 228, 228, 239, 242, 242, 276, 283, 283, 319, 328, 328, 341, 353, 353, 362, 372, 372, 412, 412, 440, 489, 493, 493, 540, 566, 566, 607, 607, 706], "ζ = 1/2": [86, 86, 88, 91, 94, 98, 99, 101, 112, 151, 166, 166, 173, 182, 182, 204, 207, 240, 243, 246, 249, 270, 291, 301, 301, 306, 326, 347, 349, 352, 365, 376, 383, 400, 419, 431, 486, 498, 522, 543, 550, 556, 601, 618, 716]}, "(0, 0, ζ)": {"ζ = 0": [0, 0, 0, 101, 103, 103, 103, 107, 107, 132, 133, 133, 179, 179, 179, 179, 187, 192, 264, 264, 279, 279, 299, 299, 301, 301, 303, 323, 323, 338, 358, 358, 399, 399, 410, 425, 507, 507, 515, 567, 567, 602, 602, 651, 735], "ζ = 1/4*": [44, 44, 70, 93, 93, 102, 110, 113, 113, 139, 140, 140, 152, 153, 153, 181, 181, 222, 231, 285, 285, 291, 295, 296, 296, 310, 310, 323, 323, 354, 354, 355, 396, 398, 398, 428, 509, 509, 523, 555, 555, 609, 609, 612, 744], "ζ = 1/2": [74, 74, 76, 76, 100, 106, 115, 115, 115, 136, 136, 136, 159, 159, 164, 164, 167, 177, 259, 278, 292, 292, 294, 294, 300, 316, 316, 323, 323, 350, 350, 378, 385, 397, 397, 421, 511, 511, 545, 545, 552, 556, 614, 614, 748]}}, "density_of_states": {"bin_width_cm-1": 40, "percent_of_modes": [0, 2, 18, 5, 10, 7, 6, 11, 9, 7, 4, 1, 6, 4, 2, 4, 0, 2, 1]}, "mean_frequency_cm-1": 301, "mean_frequency_by_element_cm-1": {"Ba": 104, "Nb": 246, "Mo": 235, "O": 386}, "debye_temperature_of_the_mean_frequency_K": 578, "widest_gap_cm-1": 48, "branch_groups": [{"branches": 36, "range_cm-1": [0, 460], "kinetic_energy_percent": {"O": 51, "Ba": 25, "Nb": 16}}, {"branches": 8, "range_cm-1": [486, 651], "kinetic_energy_percent": {"O": 98}}, {"branches": 1, "range_cm-1": [699, 748], "kinetic_energy_percent": {"O": 97}}], "zero_point_energy_meV_per_atom": 56.0, "vibrational_free_energy_meV_per_atom": {"50 K": 56, "100 K": 54, "200 K": 43, "298 K": 23, "600 K": -74, "1000 K": -261}, "vibrational_entropy_J_per_K_mol_atoms": {"50 K": 1.6, "100 K": 6.0, "200 K": 15.2, "298 K": 22.7, "600 K": 38.3, "1000 K": 50.6}, "isochoric_heat_capacity_J_per_K_mol_atoms": {"50 K": 3.7, "100 K": 9.5, "200 K": 17.0, "298 K": 20.4, "600 K": 23.6, "1000 K": 24.4}, "isochoric_specific_heat_at_298_K_J_per_g_K": 0.366, "mean_on_site_force_constant_N_per_m": {"Ba": 98, "Nb": 392, "Mo": 356, "O": 162}, "rms_displacement_along_one_axis_at_298_K_Å": {"Ba": 0.077, "Nb": 0.053, "Mo": 0.051, "O": 0.08}, "rms_displacement_along_one_axis_at_0_K_Å": {"Ba": 0.036, "Nb": 0.03, "Mo": 0.03, "O": 0.057}, "rms_displacement_by_axis_at_298_K_Å": {"Ba": {"c": 0.077, "perpendicular to c": 0.077}, "Nb": {"c": 0.052, "perpendicular to c": 0.053}, "Mo": {"c": 0.051, "perpendicular to c": 0.051}, "O": {"c": 0.08, "perpendicular to c": 0.08}}}, "ground_state": {"method": "r²SCAN+U", "program": "dft", "energy_above_hull_meV_per_atom": 25, "magnetic_order": "ferromagnetic"}, "notes_on_the_results": {"notes": ["The zone's boundary is listed only where a wave doubles the cell. The softest mode there has 76% of its kinetic energy on Ba and 17% on Nb, and moves the atoms mostly perpendicular to c. Ba moves furthest.", "It's calculated as a metal, without LO–TO splitting, so if the real crystal has a gap, the top of each band of modes may be too low.", "The forces are those of its calculated ferromagnetic order at 0 K.", "The remaining notes are on the crystal's structure and ground state.", "The lowest calculated mixture of competing phases rests on the fitted energy of Mo, with which that metal's compounds are usually off by 0.1 eV for each of its atoms, and seldom by over 0.3. Alloys and other metal-rich compounds of Mo are left out in r²SCAN+U, and one of them might lower the mixture.", "The Mo ions lie on a symmetry axis and, by a rough count from the net moment, may have their d level partly filled. Uniform strains that split it led to no clearly lower state, but no run started from a Jahn–Teller distortion that alternates from ion to ion. So r²SCAN+U could have missed a gap that needs such a distortion, or an order of the orbitals or charges.", "The ground state's Fermi level lies about 0.7 eV above a gap of about 0.9 eV, with 1 electron between them for every 15 atoms.", "The crystal comes out as a metal with its U, which suits insulators: a U favours moments, and an order of charges or orbitals that would open a gap can be missed."]}, "run_times": {"this_property": ["r²SCAN+U single point, 57 runs (spin-polarised): from 22 s (15 atoms, 576 k-points) to 6.5 min (30 atoms, 288 k-points) on 16 vCPUs, summing to 3.8 h.", "phonopy, phonon spectrum and thermal properties from given force constants (15 atoms): 2 s on 4 vCPUs (Intel Xeon).", "phonopy, phonon density of states from given force constants (15 atoms): 2 s on 4 vCPUs (Intel Xeon).", "phonopy, phonon dispersion from given force constants (15 atoms): 1 s on 4 vCPUs (Intel Xeon).", "Together these used 61 vCPU-hours."]}}